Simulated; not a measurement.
{"molecule": "MoS2", "what": "How molybdenum disulfide ionises, takes up an electron and breaks into ions, in the gas", "formula": "MoS2", "about": "Each species is calculated as one molecule in vacuum, in its lowest form found. Molecules are chosen to fill series, and some have never been made.", "series": ["The ions of MS2, in the gas", "The ions of MoX2 (X doubly bound), in the gas", "The ions of MoO₂₋ₙSₙ, in the gas", "The ions of MoSₙ, in the gas", "Ions by the loss of S from MS2, in the gas", "Ions by the loss of X from MoX2 (X doubly bound), in the gas", "Ions by the loss of S from MoSₙ, in the gas"], "method": {"program": "PySCF 2.15.1, with density fitting. Our own code converges most of its orbitals, by direct minimisation, moves the atoms, and does some of its sums in a faster order.", "structures": "Relaxed in ωB97X-D3(BJ) and def2-TZVP (def2-SVP on C and H past 12 atoms), with core potentials beyond Kr, and with diffuse s and p functions for an anion. Differences of its forces gave the harmonic vibrations. Hirshfeld's charges and spins rest on spherical, spin-restricted Hartree–Fock atoms in their ground configurations, with fractional fillings.", "search": "A neutral's shapes, conformers and spins were searched with the learned potential OrbMol-v2, and then with DFT. Each ion was relaxed in its likely spins, first in def2-SVP, from the neutral's structure, from forms that the potential proposed and, with up to 8 atoms, from stretched and bent ones. It's the lowest form that any start reached, even if its bonds changed. Other isomers weren't searched for, and may lie lower.", "energies": "Differences of single points on those structures, with all electrons and scalar relativity (X2C), in x2c-TZVPPall with diffuse s, p and d functions (on H, x2c-TZVPall with a diffuse s). Each electronic state is the lowest found in ωB97X-D3(BJ), and the other methods start from it. Open shells are unrestricted, and so is a singlet where that was found to lower it. The main method is ωB97M-V, whose VV10 term is added after convergence, and B2GP-PLYP is a double hybrid. Each species has the spin that is lowest in ωB97M-V, unless all three other functionals put another lower. PBE0, and r²SCAN more so, tend to spread a hole or an extra electron too widely, which makes such ions too stable. An anion counts only if it holds its electron, in ωB97M-V and at its own structure, since the energy of one that doesn't depends on the basis.", "CCSD(T)": "On BHandHLYP's determinant of the same state, in x2c-QZVPPall with diffuse s to f functions (on H, x2c-TZVPPall with diffuse s and p). The empty orbitals are cut to the natural ones with fillings over about 10⁻⁴, and MP2 adds the rest. The valence is correlated, with the outer core of groups 1 to 12 and the filled d shell of groups 13 and 14. It isn't extrapolated to a complete basis.", "shared_terms": "Every method's value includes the same spin–orbit shift, from two-component X2C with Boettger's screening, in a split-valence basis, with 30% exact and 70% non-collinear Slater exchange, whose spin part is scaled where a transition metal's spin would otherwise change. In tests that scaling itself lowered a state by up to 0.14 eV (2% of an ionisation energy), and which states had it isn't recorded. The shift can also miss much of a degenerate level's lowering, which matters most in small radicals of heavy metals. Adiabatic values and thresholds are for 0 K, with the same unscaled zero-point energies. Vertical ones have none. An affinity is positive where the anion lies below the neutral."}, "checks_against_measurements": ["On 24 measured vertical ionisation energies of transition metals' compounds (d⁰ and d¹⁰ halides and oxides, metallocenes and two carbonyls), ωB97M-V is off by a mean of 0.22 eV (2.3%), which passes the limit of 5% that was set beforehand, as do its trends. It had no case like this one, so this counts as unchecked.", "On 23 measured adiabatic ionisation energies of transition metals' compounds (small oxides, carbonyls, Cp compounds and three monofluorides), ωB97M-V is off by a mean of 0.22 eV (2.9%), which passes the limit of 5% that was set beforehand, as do its trends. It had no case like this one, so this counts as unchecked.", "On 36 measured adiabatic electron affinities of transition metals' compounds (mostly oxides and carbonyls, with only two halides), ωB97M-V is off by a mean of 0.20 eV (9.8%), which passes the limit of 12% that was set beforehand, as do its trends. It had no case like this one, so this counts as unchecked.", "On 14 measured vertical detachment energies (two thirds of them of metal halides' closed-shell anions), ωB97M-V is off by a mean of 0.13 eV (2.7%), but that is too few to judge. It gave no value for 1 more. Its mean signed error is -2.0%, and its largest is 0.22 eV. Its differences between related molecules are 17% off, and 5 of the 5 that are clearly not zero have the right sign. The other methods' mean errors are PBE0-D3(BJ) 11.1% on 14, r²SCAN-D4 15.0% on 14, B2GP-PLYP-D3(BJ) 5.4% on 14, CCSD(T) 1.2% on 14.", "On 16 measured thresholds of dissociative ionisation (of halomethanes, three hydrides and three carbonyls), ωB97M-V is off by a mean of 0.25 eV (2.1%), which passes the limit of 3% that was set beforehand, as do its trends. It had no case like this one, so this counts as unchecked.", "Vertical affinities and the other thresholds have no check of their own."], "check_of_the_search": "120 of these molecules, of up to 25 atoms, were drawn at random and calculated again from other starts, with twice the search. Of 63 main-group ones, 59 kept their ionisation energies and adiabatic affinity within 0.05 eV (about 0.5% of an ionisation energy), and in 1 a value changed by over 0.2 eV or only one search found the ion. Of 57 with a transition metal, 54 kept their ionisation energies and adiabatic affinity within 0.05 eV (about 0.5% of an ionisation energy), and in none a value changed by over 0.2 eV or only one search found the ion.", "check_in_a_second_code": "Psi4 1.11 repeated ωB97M-V's single points for 56 small molecules drawn at random, from its own first guess and with no search for the electronic state. Of 99 adiabatic ionisation energies and affinities, 88 agree within 0.02 eV (about 0.2% of an ionisation energy, or 1% of an affinity), and 9 differ by over 0.1 eV. In 8 of those Psi4's total energies are the higher, as they would be if it stopped in a higher state. The median difference is 0.3 meV. ", "doubts": ["Some of these results are doubtful; see the notes after them."], "ionisation": {"vertical_ionisation_energy": {"eV": {"ωB97M-V": 8.24, "PBE0-D3(BJ)": 8.25, "r²SCAN-D4": 8.18, "B2GP-PLYP-D3(BJ)": 8.66, "CCSD(T)": 8.12}, "agreement": "They agree on its sign, and span 0.54 eV (7% of ωB97M-V's).", "of_which_eV": {"spin–orbit": 0.0}}, "adiabatic_ionisation_energy": {"eV": {"ωB97M-V": 8.11, "PBE0-D3(BJ)": 8.15, "r²SCAN-D4": 8.11, "B2GP-PLYP-D3(BJ)": 8.37, "CCSD(T)": 7.98}, "agreement": "They agree on its sign, and span 0.39 eV (5% of ωB97M-V's).", "of_which_eV": {"zero-point": 0.01, "spin–orbit": 0.0}}, "the_ion's_relaxation_from_the_neutral's_structure_in_ωB97M-V_eV": -0.14, "the_orbital_that_is_emptied_in_ωB97M-V": {"percent_on": {"Mo 4d": 49, "S 3p": 46, "beyond the free atoms' filled and partly filled shells": 4}, "rms_radius_Å": 1.8, "without_that_electron_it_is_a": "doublet"}}, "attachment": {"vertical_electron_affinity": {"eV": {"ωB97M-V": 2.3, "PBE0-D3(BJ)": 2.25, "r²SCAN-D4": 2.19, "B2GP-PLYP-D3(BJ)": 2.06, "CCSD(T)": 2.17}, "agreement": "They agree on its sign, and span 0.24 eV (10% of ωB97M-V's).", "of_which_eV": {"spin–orbit": 0.0}}, "adiabatic_electron_affinity": {"eV": {"ωB97M-V": 2.68, "PBE0-D3(BJ)": 2.61, "r²SCAN-D4": 2.55, "B2GP-PLYP-D3(BJ)": 2.39, "CCSD(T)": 2.56}, "agreement": "They agree on its sign, and span 0.29 eV (11% of ωB97M-V's).", "of_which_eV": {"zero-point": 0.01, "spin–orbit": 0.0}}, "anion's_vertical_detachment_energy": {"eV": {"ωB97M-V": 3.04, "PBE0-D3(BJ)": 2.97, "r²SCAN-D4": 2.92, "B2GP-PLYP-D3(BJ)": 3.1, "CCSD(T)": 2.93}, "agreement": "They agree on its sign, and span 0.18 eV (6% of ωB97M-V's).", "of_which_eV": {"spin–orbit": 0.0}}, "the_ion's_relaxation_from_the_neutral's_structure_in_ωB97M-V_eV": -0.36, "the_extra_electron's_orbital_in_the_relaxed_anion_in_ωB97M-V": {"percent_on": {"Mo 4d": 37, "Mo 5s": 32, "S 3p": 25, "beyond the free atoms' filled and partly filled shells": 7}, "rms_radius_Å": 1.9, "without_that_electron_it_is_a": "triplet"}}, "breaking": {"a_threshold_is": "The least energy that an electron has to bring, for two parts at rest in their lowest forms. An ion can appear later than that, since no barrier or rate of breaking is calculated, and attachment happens only at the molecule's resonances, which aren't calculated either. A negative threshold means that the step gives out energy. To break a bond into neutrals or an ion pair, an electron usually has to excite the molecule first, which can take several eV more than the energy given. Only the breaks that are listed were calculated, and another, such as one within a ligand or the loss of H2 or HX, may need less.", "breaks": [{"parts": [{"species": "MoS", "name": "molybdenum monosulfide", "spins": {"MoS": "quintet", "MoS⁺": "quartet", "MoS⁻": "sextet"}, "in_ωB97M-V_eV": {"adiabatic ionisation energy": 7.34, "adiabatic electron affinity": 1.55}}, {"species": "S", "name": "sulfur atom", "spins": {"S": "triplet", "S⁺": "quartet", "S⁻": "doublet"}, "in_ωB97M-V_eV": {"adiabatic ionisation energy": 10.38, "adiabatic electron affinity": 2.13}}], "thresholds": [{"bond dissociation energy at 0 K": "MoS2 → MoS + S", "eV": {"ωB97M-V": 4.49, "PBE0-D3(BJ)": 4.52, "r²SCAN-D4": 4.76, "B2GP-PLYP-D3(BJ)": 5.01, "CCSD(T)": 4.72}, "agreement": "They agree on its sign, and span 0.52 eV (12% of ωB97M-V's).", "of_which_eV": {"zero-point": -0.05, "spin–orbit": -0.04}}, {"dissociative ionisation": "e⁻ + MoS2 → MoS⁺ + S + 2 e⁻", "eV": {"ωB97M-V": 11.83, "PBE0-D3(BJ)": 11.96, "r²SCAN-D4": 12.22, "B2GP-PLYP-D3(BJ)": 12.32, "CCSD(T)": 11.98}, "agreement": "They agree on its sign, and span 0.49 eV (4% of ωB97M-V's).", "of_which_eV": {"zero-point": -0.05, "spin–orbit": 0.0}, "dissociation_energy_of_MoS2⁺_into_these_in_ωB97M-V_eV": 3.72}, {"dissociative ionisation": "e⁻ + MoS2 → MoS + S⁺ + 2 e⁻", "eV": {"ωB97M-V": 14.87, "PBE0-D3(BJ)": 14.92, "r²SCAN-D4": 15.13, "B2GP-PLYP-D3(BJ)": 15.27, "CCSD(T)": 14.97}, "agreement": "They agree on its sign, and span 0.40 eV (3% of ωB97M-V's).", "of_which_eV": {"zero-point": -0.05, "spin–orbit": -0.04}, "dissociation_energy_of_MoS2⁺_into_these_in_ωB97M-V_eV": 6.76}, {"dissociative attachment": "e⁻ + MoS2 → MoS⁻ + S", "eV": {"ωB97M-V": 2.93, "PBE0-D3(BJ)": 2.98, "r²SCAN-D4": 3.17, "B2GP-PLYP-D3(BJ)": 3.48, "CCSD(T)": 3.2}, "agreement": "They agree on its sign, and span 0.55 eV (19% of ωB97M-V's).", "of_which_eV": {"zero-point": -0.06, "spin–orbit": 0.0}, "dissociation_energy_of_MoS2⁻_into_these_in_ωB97M-V_eV": 5.61}, {"dissociative attachment": "e⁻ + MoS2 → MoS + S⁻", "eV": {"ωB97M-V": 2.36, "PBE0-D3(BJ)": 2.45, "r²SCAN-D4": 2.63, "B2GP-PLYP-D3(BJ)": 3.0, "CCSD(T)": 2.69}, "agreement": "They agree on its sign, and span 0.64 eV (27% of ωB97M-V's).", "of_which_eV": {"zero-point": -0.05, "spin–orbit": -0.06}, "dissociation_energy_of_MoS2⁻_into_these_in_ωB97M-V_eV": 5.03}, {"ion pair": "e⁻ + MoS2 → MoS⁺ + S⁻ + e⁻", "eV": {"ωB97M-V": 9.7, "PBE0-D3(BJ)": 9.89, "r²SCAN-D4": 10.09, "B2GP-PLYP-D3(BJ)": 10.32, "CCSD(T)": 9.96}, "agreement": "They agree on its sign, and span 0.62 eV (6% of ωB97M-V's).", "of_which_eV": {"zero-point": -0.05, "spin–orbit": -0.02}}]}], "notes": ["In ωB97M-V the lowest dissociative ionisation here is e⁻ + MoS2 → MoS⁺ + S + 2 e⁻, at 11.83 eV. It's the lowest in the other methods too.", "In ωB97M-V the lowest dissociative attachment here is e⁻ + MoS2 → MoS + S⁻, at 2.36 eV. It's the lowest in the other methods too."]}, "structures": [{"species": "MoS2", "spin": "triplet", "⟨S²⟩_in_ωB97M-V": 2.03, "spins_relaxed": ["singlet", "triplet"], "electronic_energies_of_other_low_spins_over_this_one_eV": {"singlet": {"ωB97M-V": 0.28, "PBE0-D3(BJ)": 0.31, "r²SCAN-D4": 0.24, "B2GP-PLYP-D3(BJ)": 0.17, "note": "This is a mixture of spins (⟨S²⟩ is 0.96 in ωB97M-V), so the pure singlet's gap may differ much. It's probably about twice as large."}}, "starts_relaxed": {"by the learned potential": 18, "by DFT": 10}, "in_ωB97X-D3(BJ)": {"parts": [{"part": "Mo", "count": 1, "Hirshfeld_charge_e": 0.53, "Hirshfeld_spin": 2.0}, {"part": "S", "count": 2, "distances_Å": {"Mo–S": 2.084}, "Hirshfeld_charge_e": -0.26, "Hirshfeld_spin": 0.0}], "angles_degrees": {"S–Mo–S": [114]}, "zero_point_energy_eV": 0.084, "harmonic_wavenumbers_cm⁻¹": "168 591 592", "atoms_Å": "Mo 0.000 0.000 0.000; S 1.928 0.791 0.039; S -1.342 1.091 -1.163"}}, {"species": "MoS2⁺", "spin": "doublet", "⟨S²⟩_in_ωB97M-V": 0.81, "spins_relaxed": ["doublet", "quartet"], "starts_relaxed": {"by the learned potential": 36, "by DFT": 9}, "in_ωB97X-D3(BJ)": {"parts": [{"part": "Mo", "count": 1, "Hirshfeld_charge_e": 0.9, "Hirshfeld_spin": 1.23}, {"part": "S", "count": 2, "distances_Å": {"Mo–S": 2.04}, "Hirshfeld_charge_e": 0.05, "Hirshfeld_spin": -0.11}], "angles_degrees": {"S–Mo–S": [105]}, "zero_point_energy_eV": 0.091, "harmonic_wavenumbers_cm⁻¹": "226 610 625", "atoms_Å": "Mo 0.000 0.000 0.000; S 1.842 0.874 -0.068; S -1.179 1.180 -1.175"}}, {"species": "MoS2⁻", "spin": "quartet", "⟨S²⟩_in_ωB97M-V": 3.8, "spins_relaxed": ["doublet", "quartet"], "electronic_energies_of_other_low_spins_over_this_one_eV": {"doublet": {"ωB97M-V": 0.57, "PBE0-D3(BJ)": 0.62, "r²SCAN-D4": 0.5, "B2GP-PLYP-D3(BJ)": 0.5, "note": "This is a mixture of spins (⟨S²⟩ is 1.68 in ωB97M-V), so the pure doublet's gap may differ much."}}, "starts_relaxed": {"by the learned potential": 36, "by DFT": 14}, "in_ωB97X-D3(BJ)": {"parts": [{"part": "Mo", "count": 1, "Hirshfeld_charge_e": 0.14, "Hirshfeld_spin": 3.01}, {"part": "S", "count": 2, "distances_Å": {"Mo–S": 2.163}, "Hirshfeld_charge_e": -0.57, "Hirshfeld_spin": 0.0}], "angles_degrees": {"S–Mo–S": [138]}, "zero_point_energy_eV": 0.07, "harmonic_wavenumbers_cm⁻¹": "105 500 527", "atoms_Å": "Mo 0.000 0.000 0.000; S 2.094 0.451 0.303; S -1.685 0.826 -1.076"}}], "notes_on_the_results": {"doubts": ["CCSD(T) is unsure, since its triples move it by 0.80 eV for e⁻ + MoS2 → MoS⁻ + S (and over 0.6 eV for 5 more thresholds).", "In the reference determinant of B2GP-PLYP-D3(BJ), MoS2 is a mixture of spins (⟨S²⟩ is 2.17, against 2.00 for a pure triplet), which makes B2GP-PLYP-D3(BJ) less sure.", "In the reference determinant of CCSD(T), MoS2⁺ is a mixture of spins (⟨S²⟩ is 1.03, against 0.75 for a pure doublet), which makes CCSD(T) and B2GP-PLYP-D3(BJ) less sure.", "In the reference determinant of CCSD(T), MoS⁺ is a mixture of spins (⟨S²⟩ is 4.11, against 3.75 for a pure quartet), which makes CCSD(T) and B2GP-PLYP-D3(BJ) less sure.", "In ωB97M-V, MoS2⁺ at the neutral's structure is a mixture of spins (⟨S²⟩ is 0.91, against 0.75 for a pure doublet), and no energy is corrected for that.", "In the reference determinant of CCSD(T), MoS2 at the anion's structure is a mixture of spins (⟨S²⟩ is 2.19, against 2.00 for a pure triplet), which makes CCSD(T) and B2GP-PLYP-D3(BJ) less sure."]}, "run_times": ["search over shapes, conformers and spins, with the learned potential OrbMol-v2, 2 runs (2 to 3 atoms): 11 to 12 s each on 4 vCPUs (AMD EPYC).", "ωB97X-D3(BJ) relaxations of a neutral species, with its vibrations, and its single points in four functionals and with spin–orbit coupling, and its ions at that structure, its Hartree–Fock orbitals and its dipole in small fields, in PySCF, 3 runs (1 to 3 atoms): 23 to 650 s each on 4 vCPUs (AMD EPYC, Intel Xeon).", "CCSD(T) in a quadruple-zeta basis, in PySCF, 3 runs (3 atoms): 201 to 999 s each on 8 vCPUs (AMD EPYC).", "search over the ions' shapes, conformers and spins, with the learned potential OrbMol-v2 (3 atoms): 16 s on 4 vCPUs (AMD EPYC).", "ωB97X-D3(BJ) relaxations of a cation, with its vibrations, and its single points in four functionals and with spin–orbit coupling, in PySCF, 3 runs (1 to 3 atoms): 10 to 347 s each on 4 vCPUs (AMD EPYC).", "ωB97X-D3(BJ) relaxations of an anion, with its vibrations, and its single points in four functionals and with spin–orbit coupling, in PySCF, 3 runs (1 to 3 atoms): 16 to 710 s each on 4 vCPUs (AMD EPYC).", "CCSD(T) in a quadruple-zeta basis, in PySCF, 6 runs (1 to 2 atoms): 6 to 263 s each on 4 vCPUs (AMD EPYC, Intel Xeon)."]}